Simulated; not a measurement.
{"formula": "MnScF5", "space_group": "C2/c", "property": "magnetic ground state among collinear orders", "method": {"name": "r²SCAN+U (U = 1.7 eV on Mn)", "program": "dft", "known_error": "On oxides and halides with a U in our tests, it told rightly whether a magnet has a net moment or is an antiferromagnet in 158 of 184, missed measured ordered moments by 0.3 μB on average, and gave an order to 10 of 11 that really have none. Its competing phases and elements may have used any of our builds. Put on one zero, their energies agreed within 0.13 meV per atom in nine of ten, but about one magnetic run in fifty ended in another state."}, "notes": ["The moments are spins alone, and a site's is that within a sphere whose radius is about 0.4 of its atom's shortest bond.", "In our tests on five chlorides and bromides, the gap in r²SCAN with a U was up to 1.5 eV too narrow. We have tested no fluoride, whose gap may be several eV too narrow."], "caution": "Some of these results are doubtful; see the notes after them.", "structure": {"cell": {"a": 8.868, "b": 6.446, "c": 7.732, "beta": 116.11}, "sites": [["Mn", "4e", 0, 0.4698, 0.25], ["Sc", "4a", 0, 0, 0], ["F", "4e", 0, 0.1072, 0.25], ["F", "8f", 0.0245, 0.3026, 0.9579], ["F", "8f", 0.2467, 0.0431, 0.6349]], "relaxed_in": "r²SCAN+U (U = 1.7 eV on Mn)", "starting_structure": "a calculated one from the Alexandria database"}, "values": {"magnetic_order": "antiferromagnetic", "kind_of_order_is_decided_in_this_method": true, "net_moment_μB_per_formula_unit": 0.0, "site_moments_μB": {"Mn": [4.17, -4.17]}, "list_of_orders": [{"order": "the ground state's order (spins opposed in all of the Mn–Mn pairs at 3.89 Å, all at 5.25 Å and none at 5.48 Å)", "energy_meV_per_magnetic_atom": -2.1}, {"order": "spins opposed in all of the Mn–Mn pairs at 3.89 Å, none at 5.25 Å and all at 5.48 Å", "energy_meV_per_magnetic_atom": -2.1}, {"order": "spins opposed in all of the Mn–Mn pairs at 3.89 Å, half at 5.25 Å and half at 5.48 Å", "energy_meV_per_magnetic_atom": -1.8}, {"order": "spins opposed in half of the Mn–Mn pairs at 3.89 Å, half at 5.25 Å and none at 5.48 Å", "energy_meV_per_magnetic_atom": -1.1}, {"order": "parallel spins", "energy_meV_per_magnetic_atom": 0}]}, "ground_state": {"method": "r²SCAN+U", "program": "dft", "energy_above_hull_meV_per_atom": 42}, "notes_on_the_results": {"notes": ["By their coarse meshes of k-points, the list's energies can be several meV off.", "In a separate calculation of its elastic constants at 0 K, a strain lowered the structure's energy, so it came out mechanically unstable. These values are for it undistorted.", "Spins are opposed in all of the Mn–Mn pairs at 3.89 Å and in all at 5.25 Å. The spins form alternating (001) layers, 3.5 Å apart.", "This is the lowest state found from ten collinear starts. The list's distances and energies, per Mn, are from rougher runs with fewer k-points, on the structure relaxed from parallel spins. With the full k-points, and relaxed only where that promised a gain, this state lies 2.1 meV per Mn below parallel spins. Relaxing this order promised next to no gain, so its structure is the one to which the parallel start relaxed. The list leaves out further states, from −1.1 up."]}}